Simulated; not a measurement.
{"formula": "CoAu2Zn8", "space_group": "Immm", "property": "Bader charges", "method": {"name": "r²SCAN, with Bader's analysis of the density", "program": "our DFT code", "known_error": "In our tests on over 100 crystals, our DFT code's and VASP's mean charges of an element differed by 0.01 e in the median, and by about 0.3 e at most, in perchlorates, where our DFT code's match a calculation with all the electrons."}, "notes": ["Sites are numbered by element in the order of the structure's list, and are given only where an element's atoms differ by 0.05 e or more.", "A Bader charge is not an oxidation state: in a salt it's usually smaller, and in an alloy it also counts how the atoms share the space.", "Our own script averages the atoms' charges, and gives any maximum of the density on a bond between two like atoms of a non-metal or metalloid to those atoms.", "Electrons between the atoms, as in an electride, count as an atom's unless the density has a maximum there.", "The values leave out spin–orbit coupling.", "The remaining notes are on the crystal's structure and ground state.", "r²SCAN puts the magnetic metals Cr, Fe and Co too low in energy beside many of their compounds, so one that has been made can seem unstable, most of all where that element is among its competing phases.", "r²SCAN can give a metal moments that are too large, or that the real one lacks, and can choose the wrong order."], "caution": "The crystal's structure or ground state is in some doubt; see the notes after the results.", "structure": {"cell": {"a": 4.223, "b": 7.022, "c": 10.84}, "sites": [["Co", "2a", 0, 0, 0], ["Au", "4i", 0, 0, 0.2893], ["Zn", "4h", 0, 0.1983, 0.5], ["Zn", "4j", 0.5, 0, 0.1376], ["Zn", "8l", 0, 0.2932, 0.1363]], "relaxed_in": "r²SCAN", "starting_structure": "a calculated one from the Alexandria database"}, "values": {"mean_charges_e": {"Co": -0.1, "Au": -0.99, "Zn": 0.26}, "charges_of_unlike_sites_e": {"Zn1": 0.17, "Zn2": 0.28, "Zn3": 0.3}, "mean_basin_volumes_Å3": {"Co": 13.1, "Au": 21.2, "Zn": 13.1}}, "ground_state": {"method": "r²SCAN", "program": "our DFT code", "energy_above_hull_meV_per_atom": 33, "magnetic_order": "antiferromagnetic"}, "notes_on_the_results": {"notes": ["The remaining notes are on the crystal's structure and ground state.", "In its magnetic order, a distortion strains the crystal by up to 2.3% and shifts atoms by up to 0.10 Å, which is averaged out in the structure that is given."]}, "run_times": {"this_property": ["Our DFT code, r²SCAN single point with Bader charges (22 atoms, 288 k-points, spin-polarised): 1.9 min on 16 vCPUs (AMD EPYC)."]}}